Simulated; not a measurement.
{"formula": "C8H24Cl6N2Re", "space_group": "Fm-3m", "property": "band gap and magnetic moments under pressure", "method": {"name": "r²SCAN+rVV10, from cells of slightly less and more volume with the shape and atoms relaxed, at 0 K", "program": "dft", "known_error": "In our tests of r²SCAN on nine mostly stiff crystals without moments, the gap's dE/d ln V was on average 1.0 eV from the measured one and its dE/dP 7 meV per GPa, though a soft crystal's error per GPa can be many times that, and those tests say nothing of a magnet's slopes."}, "notes": ["Its molecules, chains or layers are only weakly bound to one another, so the modulus, and any slope per GPa, is rough.", "The slopes leave out spin–orbit coupling, which can change them.", "The remaining notes are on the crystal's structure and ground state.", "Without a U, the gap in r²SCAN+rVV10 of a compound with moments on an open d shell can be several times too narrow.", "With spin–orbit coupling a gap in r²SCAN+rVV10 is usually too narrow, so it needn't be nearer the real one than the gap without.", "The magnetic orders were compared without spin–orbit coupling, which is strong on Re, and can change which is lowest.", "r²SCAN+rVV10 can choose the wrong magnetic order, or give one to a crystal that really has none."], "caution": "Some of these results are doubtful; see the notes after them.", "structure": {"cell": {"a": 12.864}, "sites": [["N", "8c", 0.25, 0.25, 0.25], ["H", "96k", 0.1348, 0.1348, 0.2668], ["Re", "4a", 0, 0, 0], ["C", "32f", 0.317, 0.317, 0.317], ["Cl", "24e", 0.1839, 0, 0]], "relaxed_in": "r²SCAN+rVV10", "starting_structure": "a measured one from the Crystallography Open Database"}, "values": {"gap_slope_with_pressure_meV_per_GPa": -49.6, "gap_slope_with_log_volume_eV": 0.55, "least_direct_gap_slope_with_log_volume_eV": 0.41, "log_moment_slope_with_log_volume": 0.01, "hydrostatic_bulk_modulus_GPa": 11.0}, "ground_state": {"method": "r²SCAN+rVV10", "program": "dft", "energy_above_hull_meV_per_atom": 100, "band_gap_eV": 2.19, "band_gap_with_spin_orbit_eV": 1.86, "magnetic_order": "ferromagnetic", "kind_of_order_is_decided_in_this_method": false}, "notes_on_the_results": {"notes": ["With 2% less and more volume (steps of 0.02 in ln V), and the shape and atoms relaxed, in the same magnetic order, the pressure changes by +0.24 and −0.20 GPa, which is a bulk modulus of 11.0 GPa.", "The r²SCAN+rVV10 gap changes by −11 meV when squeezed and by +10 meV when stretched, so dE/d ln V is 0.55 eV and dE/dP is −49.6 meV per GPa.", "The least direct gap changes by −9 meV when squeezed and by +8 meV when stretched, so its dE/d ln V is 0.41 eV and its dE/dP is −37.6 meV per GPa.", "The integral of the spin density's size, which is 0.08 μB per atom, changes by −0.02% when squeezed and by +0.02% when stretched, so d ln m/d ln V is 0.01. The net moment doesn't change.", "In this method a strain lowers the structure's energy, so it is mechanically unstable, and these results are for it with its symmetry kept.", "A slope of under 1 eV in the volume is within the method's error, so even its sign is unsure.", "The remaining notes are on the crystal's structure and ground state.", "The magnetic order is undecided, since the lowest states are too close to rank with confidence. The spins lie 9.1 Å or more apart and hardly couple, so they would be paramagnetic at all but the lowest temperatures."]}, "run_times": {"this_property": ["r²SCAN+rVV10 relaxation in a fixed cell, 3 runs (41 atoms, 4×4×4 k-mesh, spin-polarised): from 11 s (6 steps) to 18 s (1 step) on 16 vCPUs, summing to 42 s.", "r²SCAN+rVV10 single point with band energies, 3 runs (41 atoms, 4×4×4 k-mesh, bands at 8 k-points, spin-polarised): 10 to 14 s each on 16 vCPUs (Intel Xeon), summing to 35 s.", "Together these used 21 vCPU-minutes."]}}